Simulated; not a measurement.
{"formula": "CaLaGaO4", "space_group": "Pnma", "property": "Pockels effect", "method": {"name": "the symmetry of the structure as r²SCAN relaxed it, within 0.03 Å", "program": "dft", "known_error": "It is exact for that structure, but the relaxation can lose a weak distortion, and can't find one that the starting structure's symmetry forbids."}, "notes": ["The remaining notes are on the crystal's structure and ground state.", "A measured crystal that otherwise matches it is reported with a distortion to a lower symmetry, which the calculated one lacks.", "The gap in r²SCAN is typically 20 to 30% too narrow, by our tests."], "caution": "The crystal's structure or ground state is in some doubt; see the notes after the results.", "values": {"largest_r_pm_per_V": 0.0, "largest_n3r_pm_per_V": 0.0, "largest_n3r_over_the_permittivity_along_the_field_pm_per_V": 0.0}, "structure": {"cell": {"a": 11.805, "b": 6.864, "c": 5.343}, "sites": [["Ca", "4a", 0, 0, 0], ["La", "4c", 0.2201, 0.25, 0.4874], ["Ga", "4c", 0.4107, 0.25, 0.9315], ["O", "4c", 0.0521, 0.25, 0.7263], ["O", "4c", 0.4098, 0.25, 0.271], ["O", "8d", 0.1611, 0.54, 0.2704]], "relaxed_in": "r²SCAN", "starting_structure": "a measured one from the Crystallography Open Database"}, "ground_state": {"method": "r²SCAN", "program": "dft", "energy_above_hull_meV_per_atom": 0, "magnetic_order": "none"}, "notes_on_the_results": {"notes": ["It is zero, since the crystal has an inversion centre.", "The remaining notes are on the crystal's structure and ground state.", "The crystal's relaxation began in space group Pna2_1 with 28 atoms in the primitive cell, and ended within 0.03 Å of the higher symmetry of space group Pnma.", "Learned potentials relaxed some other structures of this formula and put them higher, and DFT didn't calculate them, so one may still be lower."]}}